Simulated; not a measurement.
{"fragment": "CCHC(O)CCHC", "formula": "C6H2O", "face": "Mo(110)", "about": "Part of a network of reactions for the thermal atomic layer deposition of Mo on itself. The slab was cut from the crystal at rev-vdW-DF2's lattice (a = 3.149 Å), and is 6.7 Å thick, with its lowest 50% of atoms held. In rev-vdW-DF2's tests of this slab with Cl, CO and an adatom, a finer k-mesh than the energies' moved an energy of adsorption by up to 0.03 eV (1.5%), a wider cell (where the site was the same) by 0.02 eV (0.8%), and more held layers by 0.02 eV (0.9%), where the percentages are of those energies' mean size. ", "method": "Plane-wave PAW DFT. rev-vdW-DF2 made the structures and vibrations, from starts that learned potentials proposed, and r²SCAN+rVV10, optB88-vdW and RPBE are single points on those structures. optB88-vdW is close kin to rev-vdW-DF2, so their agreement shows little, and RPBE has no dispersion, so it binds large fragments too weakly. A star marks what is adsorbed. Each fragment is alone in its cell on a clean face, where a film that grows is crowded and rough. Energies are electronic, with no zero-point energy unless they say so. The slab is Mo64, with its lowest 32 atoms held, in a cell of 1.12 nm² by 22.5 Å, with a dipole correction. Its k-mesh is 2×2 shifted for structures and 3×3 for energies, which are extrapolated from a Gaussian smearing of 0.2 eV. Each energy had a search for lower electronic states. rev-vdW-DF2's also tested for a magnet, and the other methods have spin only where it found one. Free molecules and solids were relaxed in rev-vdW-DF2 too, in cells and meshes of their own, and each method has one cutoff for them and the slab. Atoms count as bonded within 1.22 times the sum of their covalent radii plus 0.1 Å, and hollows of different stacking aren't told apart. Wavenumbers are with the slab held still, so by the reduced mass the stretch of a bond to one of its atoms is too low, by up to about half where that atom is much the lighter.", "search": "The learned potential PET-MAD relaxed 112 starts, which were made by docking it at random sites. It then tried 96 changes to the lowest. Another learned potential relaxed 144 more starts. DFT relaxed 5 of the proposed structures.", "known_errors": ["Against 9 binding energies of H, O and small molecules on Ru, Rh and Ir, derived from measurements, the mean absolute error was 0.33 eV (29% of the mean size) in rev-vdW-DF2, 0.49 (43%) in r²SCAN+rVV10, 0.33 (29%) in optB88-vdW and 0.29 (25%) in RPBE. In rev-vdW-DF2, all of them were too strong. RPBE's error is mostly that of NH₃ and two alkanes, which it binds too weakly or not at all. In rev-vdW-DF2, 7 differences between them of over 0.2 eV (0.61 on average) were 25% off, and 100% had the right sign. So rev-vdW-DF2 missed our pass mark (0.2 eV and 25%, with differences under 50% off and 85% right in sign). Trends between faces are barely tested. No measured case had a halogen, a precursor or a large ligand, or was on Mo or a compound.", "A random 75 early fragments were searched again, about three times as hard and from another seed. In rev-vdW-DF2 that found a state over 0.1 eV lower (3% of a mean formation energy) in 6 of them, by at most 0.8 eV. The larger ones among them had had about 50 to 65 starts on PET-MAD, where later ones have 112."], "first_starts_that_became_something_else_on_PET-MAD": {"cyclo[C(O)CCHCCCH]*": 4, "CCHCCCHC* + O*": 2, "CHC(O)C(C)CHC*": 1, "cyclo[C(C)CHC(O)CCH]*": 1}, "formation_energy_eV": {"reaction": "6 CH4(g) + H2O(g) → CCHC(O)CCHC* + 12 H2(g)", "rev-vdW-DF2": 5.2, "r²SCAN+rVV10": 5.93, "optB88-vdW": 5.28, "RPBE": 7.43, "range": "2.23 eV, 37% of their mean size (0.73 eV without RPBE)", "signs": "agree"}, "in_rev-vdW-DF2": {"bonded": "C to 3 Mo (×2); C to 1 Mo (×2); C to 2 Mo (×2); O to 1 Mo", "bonds_to_the_slab_Å": {"C1–Mo(s)": [2.09, 2.13, 2.15], "C2–Mo(s)": [2.31], "C4–Mo(s)": [2.08, 2.33], "C5–Mo(s)": [2.41, 2.68], "O6–Mo(s)": [2.07], "C7–Mo(s)": [2.26], "C9–Mo(s)": [2.03, 2.16, 2.41]}, "own_bonds_Å": {"C1–C2": 1.44, "C2–H3": 1.1, "C2–C4": 1.42, "C4–C5": 1.48, "C5–O6": 1.34, "C5–C7": 1.46, "C7–H8": 1.09, "C7–C9": 1.44}, "bader_charge_e": -2.75, "bader_charges_e": {"C1": -0.83, "C2": -0.08, "H3": 0.06, "C4": -0.45, "C5": 0.52, "O6": -1.06, "C7": -0.14, "H8": 0.07, "C9": -0.84}, "work_function_eV": {"clean": 4.84, "with_it": 4.79}, "d_band_centre_of_the_bonded_atoms_when_clean_eV": -0.21, "largest_move_of_a_slab_atom_Å": 0.21, "wavenumbers_cm-1": "158 192 266 270 318 355 365 395 433 487 493 523 572 589 628 742 834 863 1094 1114 1122 1195 1229 1276 1306 2996 3045", "poses_and_their_eV_above_it_on_the_structures_mesh": [["C to 3 Mo (×2); C to 2 Mo (×3); C to 1 Mo; O to 2 Mo", 0.0], ["C to 3 Mo (×2); C to 1 Mo (×2); C to 2 Mo (×2); O to 1 Mo", 0.0], ["C to 4 Mo; C to 2 Mo (×2); C to 3 Mo (×2); O to 1 Mo; C to 1 Mo", 0.19], ["C to 4 Mo; C to 2 Mo (×2); C to 3 Mo (×2); O to 1 Mo; C to 1 Mo", 0.22]], "structure_Å": "C1 0.00 0.00 1.37; C2 -0.30 1.14 2.20; H3 0.27 1.39 3.10; C4 -1.30 2.01 1.67; C5 -1.73 3.37 2.06; O6 -0.79 4.30 2.25; C7 -3.16 3.63 2.20; H8 -3.50 4.38 2.92; C9 -4.05 2.80 1.42; Mo(s) 0.33 1.66 0.03; Mo(s) 1.34 -0.97 0.10; Mo(s) -1.44 -0.90 0.08; Mo(s) -2.50 1.60 0.02; Mo(s) -0.52 4.30 0.19; Mo(s) -3.25 4.25 0.03; Mo(s) -5.11 1.68 0.11"}, "run_times": ["a search for a fragment's poses with the learned potential PET-MAD (73 atoms): 376 s on 16 vCPUs (AMD EPYC).", "relaxations with a learned potential, and not DFT (73 atoms): 25 s on one shared H100.", "rev-vdW-DF2 relaxation of a slab, 6 runs (64 to 73 atoms): 29 to 138 s each on 16 vCPUs (AMD EPYC).", "rev-vdW-DF2 single point on a slab, with a search for lower electronic states, 4 runs (64 to 73 atoms): 19 to 346 s each on 16 vCPUs (AMD EPYC).", "r²SCAN+rVV10 single point on a slab, with a search for lower electronic states, 2 runs (64 to 73 atoms): 123 to 165 s each on 16 vCPUs (AMD EPYC).", "optB88-vdW single point on a slab, with a search for lower electronic states, 2 runs (64 to 73 atoms): 37 to 82 s each on 16 vCPUs (AMD EPYC).", "RPBE single point on a slab, with a search for lower electronic states, 2 runs (64 to 73 atoms): 32 to 53 s each on 16 vCPUs (AMD EPYC).", "rev-vdW-DF2 force constants of an adsorbate by finite differences in the DFT code, 2 runs (73 atoms): 453 to 532 s each on 16 vCPUs (AMD EPYC)."]}